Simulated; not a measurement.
{"formula": "Re2C", "space_group": "P6_3/mmc", "property": "relaxed structure and ground state", "method": {"name": "r²SCAN", "program": "dft", "spin_orbit_shift_from": {"band gap": "r²SCAN+SOC", "formation energy": "r²SCAN+SOC"}, "in_general": "The crystal is relaxed with density functional theory in a plane-wave PAW code, using r²SCAN, a meta-GGA functional, with spin. DFT starts from a learned potential's guess (PET-MAD or PET-OMat) where that lies near the starting structure, and from the starting structure too where the guess goes far. A few collinear magnetic orders are tried wherever a moment survives, and the relaxation keeps the starting symmetry unless such an order lowers it. All this is at 0 K, for perfectly ordered crystals, without zero-point energy, spin–orbit coupling, a Hubbard U or long-range dispersion forces."}, "values": {"volume_Å3_per_atom": 11.51, "density_g_per_cm3": 18.48, "formation_energy_eV_per_atom": -0.085, "cohesive_energy_eV_per_atom": 7.65, "band_gap_eV": 0.0, "formation_energy_with_spin_orbit_eV_per_atom": -0.052, "band_gap_with_spin_orbit_eV": 0.0, "magnetic_order": "none"}, "structure": {"cell": {"a": 2.846, "c": 9.848}, "sites": [["Re", "4f", "1/3", "2/3", 0.6083], ["C", "2c", "1/3", "2/3", 0.25]], "relaxed_in": "r²SCAN", "starting_structure": "a calculated one from the Materials Project", "before_relaxation": {"space_group": "P6_3/mmc", "cell": {"a": 2.856, "c": 9.863}, "sites": [["Re", "4f", "1/3", "2/3", 0.6083], ["C", "2c", "1/3", "2/3", 0.25]]}}, "notes_on_the_results": {"notes": ["Relaxed Re₂C: space group P6_3/mmc, 6 atoms in the primitive cell, 11.51 Å³ per atom, 18.48 g/cm³", "Neighbours: Re has 3 C at 2.16 Å and 10 Re (3 at 2.69, 1 at 2.79 and 6 at 2.85 Å). C has 6 Re at 2.16 Å [CRe₆ trigonal prism].", "Formation energy: −0.085 eV per atom, from hcp Re (space group P6_3/mmc) and graphite (space group P6_3/mmc).", "Magnetism: no moments. No lower state came from starting with parallel spins.", "Band gap (r²SCAN): none, so it is a metal. The density of states at the Fermi level, averaged over about 0.1 eV, is 0.24 per eV per atom.", "In r²SCAN it is a metal with spin–orbit coupling and without it. The coupling raises the density of states at the Fermi level by 0.01 per eV per atom, to 0.25.", "In r²SCAN the coupling raises the formation energy by 0.033 eV per atom, to −0.052."]}, "run_times": {"this_calculation": ["r²SCAN single point, 5 runs (6 atoms): from 4 s (192 k-points, spin-polarised) to 11 s (576 k-points, spin-polarised, light settings) on 4 vCPUs, summing to 34 s.", "r²SCAN relaxation, 2 runs (6 atoms): 6 s (676 k-points, 6 steps) and 7 s (1,445 k-points, 4 steps) on 4 vCPUs.", "r²SCAN single point with band energies (6 atoms, 784 k-points, bands at 248 k-points): 14 s on 4 vCPUs (Intel Xeon Platinum 8488C).", "r²SCAN single point with density of states (6 atoms, 300 k-points, 2,400-point k-mesh for the density of states): 9 s on 4 vCPUs (Intel Xeon Platinum 8259CL).", "r²SCAN+SOC single point with density of states (6 atoms, 300 k-points, 2,400-point k-mesh for the density of states): 6 s on 16 vCPUs (AMD EPYC).", "Together these used 6.3 vCPU-minutes."]}}